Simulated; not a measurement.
{"series": "Responses to fields and strains: GaN with n Ca on cation sites and n Si on cation sites, in a cell of 48 formula units, as a film at +2% strain", "what_changes": "the number n", "about": "These values are gathered from the members' own records, and the series may have further members that aren't given here. A pair of members is compared in the methods that have both. The methods disagree on it if two put it in opposite orders, each by more than any stated margin, and it's otherwise too close to tell if one is within that margin. Signs are counted likewise. A percentage is null where the mean size is within the margin. Agreement between methods doesn't show that they're right.", "quantities": [{"quantity": "the wurtzite phase's static permittivity along c", "methods_and_checks": ["DFT, for one domain at 0 K, from structures that the learned potential PET-MAD proposed. Each functional has its own relaxations. Against measurements, the static permittivity of stress-free cells in r²SCAN+rVV10 had errors of +0 to +1% (2 values) in GaN."], "members": [{"member": "n = 0 (Ga48N48)", "r²SCAN+rVV10": 10.78, "r²SCAN": 10.85, "PBEsol": 11.48, "LDA": 10.97}, {"member": "n = 4 (Ga40Ca4Si4N48)", "r²SCAN+rVV10": 11.22, "r²SCAN": 11.3, "PBEsol": 11.97, "LDA": 11.5}, {"member": "n = 8 (Ga32Ca8Si8N48)", "r²SCAN+rVV10": 11.85, "r²SCAN": 12.04, "PBEsol": 12.65, "LDA": 12.12}], "agreement": {"margin": 0.05, "all methods": {"on_each_member's_sign": {"agree": 3, "disagree": 0}, "on_each_pair's_order": {"agree": 3, "disagree": 0}}, "r²SCAN against r²SCAN+rVV10": {"on_each_member's_sign": {"agree": 3, "disagree": 0}, "on_each_pair's_order": {"agree": 3, "disagree": 0}, "mean_difference": 0.113, "mean_absolute_difference_as_percent_of_the_mean_size": 1.0, "mean_absolute_difference_in_changes_between_members_as_percent_of_their_mean_size": 11.2}, "PBEsol against r²SCAN+rVV10": {"on_each_member's_sign": {"agree": 3, "disagree": 0}, "on_each_pair's_order": {"agree": 3, "disagree": 0}, "mean_difference": 0.75, "mean_absolute_difference_as_percent_of_the_mean_size": 6.6, "mean_absolute_difference_in_changes_between_members_as_percent_of_their_mean_size": 9.3}, "LDA against r²SCAN+rVV10": {"on_each_member's_sign": {"agree": 3, "disagree": 0}, "on_each_pair's_order": {"agree": 3, "disagree": 0}, "mean_difference": 0.247, "mean_absolute_difference_as_percent_of_the_mean_size": 2.2, "mean_absolute_difference_in_changes_between_members_as_percent_of_their_mean_size": 8.4}}}, {"quantity": "the wurtzite phase's e33, in C/m²", "methods_and_checks": ["DFT, for one domain at 0 K, from structures that the learned potential PET-MAD proposed. Each functional has its own relaxations. This quantity wasn't checked against measurements in GaN."], "members": [{"member": "n = 0 (Ga48N48)", "r²SCAN+rVV10": 1.02, "r²SCAN": 0.96, "PBEsol": 0.97, "LDA": 1.03}, {"member": "n = 4 (Ga40Ca4Si4N48)", "r²SCAN+rVV10": 1.12, "r²SCAN": 1.06, "PBEsol": 1.11, "LDA": 1.17}, {"member": "n = 8 (Ga32Ca8Si8N48)", "r²SCAN+rVV10": 1.1, "r²SCAN": 0.99, "PBEsol": 1.13, "LDA": 1.24}], "agreement": {"margin": 0.015, "all methods": {"on_each_member's_sign": {"agree": 3, "disagree": 0}, "on_each_pair's_order": {"agree": 2, "disagree": 1}}, "r²SCAN against r²SCAN+rVV10": {"on_each_member's_sign": {"agree": 3, "disagree": 0}, "on_each_pair's_order": {"agree": 3, "disagree": 0}, "mean_difference": -0.0767, "mean_absolute_difference_as_percent_of_the_mean_size": 7.1, "mean_absolute_difference_in_changes_between_members_as_percent_of_their_mean_size": 50.0}, "PBEsol against r²SCAN+rVV10": {"on_each_member's_sign": {"agree": 3, "disagree": 0}, "on_each_pair's_order": {"agree": 2, "disagree": 1}, "mean_difference": -0.01, "mean_absolute_difference_as_percent_of_the_mean_size": 2.8, "mean_absolute_difference_in_changes_between_members_as_percent_of_their_mean_size": 80.0}, "LDA against r²SCAN+rVV10": {"on_each_member's_sign": {"agree": 3, "disagree": 0}, "on_each_pair's_order": {"agree": 2, "disagree": 1}, "mean_difference": 0.0667, "mean_absolute_difference_as_percent_of_the_mean_size": 6.2, "mean_absolute_difference_in_changes_between_members_as_percent_of_their_mean_size": 130.0}}}, {"quantity": "the wurtzite phase's d33 with its plane clamped, in pm/V", "methods_and_checks": ["DFT, for one domain at 0 K, from structures that the learned potential PET-MAD proposed. Each functional has its own relaxations. This quantity wasn't checked against measurements in GaN."], "members": [{"member": "n = 0 (Ga48N48)", "r²SCAN+rVV10": 2.81, "r²SCAN": 2.67, "PBEsol": 2.85, "LDA": 2.82}, {"member": "n = 4 (Ga40Ca4Si4N48)", "r²SCAN+rVV10": 3.66, "r²SCAN": 3.48, "PBEsol": 3.83, "LDA": 3.81}, {"member": "n = 8 (Ga32Ca8Si8N48)", "r²SCAN+rVV10": 4.15, "r²SCAN": 3.8, "PBEsol": 4.57, "LDA": 4.7}], "agreement": {"margin": 0.05, "all methods": {"on_each_member's_sign": {"agree": 3, "disagree": 0}, "on_each_pair's_order": {"agree": 3, "disagree": 0}}, "r²SCAN against r²SCAN+rVV10": {"on_each_member's_sign": {"agree": 3, "disagree": 0}, "on_each_pair's_order": {"agree": 3, "disagree": 0}, "mean_difference": -0.223, "mean_absolute_difference_as_percent_of_the_mean_size": 6.3, "mean_absolute_difference_in_changes_between_members_as_percent_of_their_mean_size": 15.7}, "PBEsol against r²SCAN+rVV10": {"on_each_member's_sign": {"agree": 3, "disagree": 0}, "on_each_pair's_order": {"agree": 3, "disagree": 0}, "mean_difference": 0.21, "mean_absolute_difference_as_percent_of_the_mean_size": 5.9, "mean_absolute_difference_in_changes_between_members_as_percent_of_their_mean_size": 28.4}, "LDA against r²SCAN+rVV10": {"on_each_member's_sign": {"agree": 3, "disagree": 0}, "on_each_pair's_order": {"agree": 3, "disagree": 0}, "mean_difference": 0.237, "mean_absolute_difference_as_percent_of_the_mean_size": 6.7, "mean_absolute_difference_in_changes_between_members_as_percent_of_their_mean_size": 40.3}}}, {"quantity": "the wurtzite phase's thickness coupling kt², in %", "methods_and_checks": ["DFT, for one domain at 0 K, from structures that the learned potential PET-MAD proposed. Each functional has its own relaxations. This quantity wasn't checked against measurements in GaN."], "members": [{"member": "n = 0 (Ga48N48)", "r²SCAN+rVV10": 2.9, "r²SCAN": 2.6, "PBEsol": 2.7, "LDA": 2.9}, {"member": "n = 4 (Ga40Ca4Si4N48)", "r²SCAN+rVV10": 4.0, "r²SCAN": 3.5, "PBEsol": 3.8, "LDA": 4.2}, {"member": "n = 8 (Ga32Ca8Si8N48)", "r²SCAN+rVV10": 4.2, "r²SCAN": 3.4, "PBEsol": 4.4, "LDA": 5.2}], "agreement": {"margin": 0.15, "all methods": {"on_each_member's_sign": {"agree": 3, "disagree": 0}, "on_each_pair's_order": {"agree": 2, "disagree": 0, "too_close_to_tell": 1}}, "r²SCAN against r²SCAN+rVV10": {"on_each_member's_sign": {"agree": 3, "disagree": 0}, "on_each_pair's_order": {"agree": 2, "disagree": 0, "too_close_to_tell": 1}, "mean_difference": -0.533, "mean_absolute_difference_as_percent_of_the_mean_size": 14.4, "mean_absolute_difference_in_changes_between_members_as_percent_of_their_mean_size": 38.5}, "PBEsol against r²SCAN+rVV10": {"on_each_member's_sign": {"agree": 3, "disagree": 0}, "on_each_pair's_order": {"agree": 3, "disagree": 0}, "mean_difference": -0.0667, "mean_absolute_difference_as_percent_of_the_mean_size": 5.4, "mean_absolute_difference_in_changes_between_members_as_percent_of_their_mean_size": 30.8}, "LDA against r²SCAN+rVV10": {"on_each_member's_sign": {"agree": 3, "disagree": 0}, "on_each_pair's_order": {"agree": 3, "disagree": 0}, "mean_difference": 0.4, "mean_absolute_difference_as_percent_of_the_mean_size": 10.8, "mean_absolute_difference_in_changes_between_members_as_percent_of_their_mean_size": 76.9}}}, {"quantity": "the wurtzite phase's C33, in GPa", "methods_and_checks": ["DFT, for one domain at 0 K, from structures that the learned potential PET-MAD proposed. Each functional has its own relaxations. Against measurements, the stiffness of stress-free cells in r²SCAN+rVV10 had errors of −2 to +5% (5 values) in GaN."], "members": [{"member": "n = 0 (Ga48N48)", "r²SCAN+rVV10": 362.0, "r²SCAN": 359.0, "PBEsol": 343.0, "LDA": 367.0}, {"member": "n = 4 (Ga40Ca4Si4N48)", "r²SCAN+rVV10": 307.0, "r²SCAN": 304.0, "PBEsol": 289.0, "LDA": 309.0}, {"member": "n = 8 (Ga32Ca8Si8N48)", "r²SCAN+rVV10": 265.0, "r²SCAN": 260.0, "PBEsol": 247.0, "LDA": 265.0}], "agreement": {"margin": 1.5, "all methods": {"on_each_member's_sign": {"agree": 3, "disagree": 0}, "on_each_pair's_order": {"agree": 3, "disagree": 0}}, "r²SCAN against r²SCAN+rVV10": {"on_each_member's_sign": {"agree": 3, "disagree": 0}, "on_each_pair's_order": {"agree": 3, "disagree": 0}, "mean_difference": -3.67, "mean_absolute_difference_as_percent_of_the_mean_size": 1.2, "mean_absolute_difference_in_changes_between_members_as_percent_of_their_mean_size": 2.1}, "PBEsol against r²SCAN+rVV10": {"on_each_member's_sign": {"agree": 3, "disagree": 0}, "on_each_pair's_order": {"agree": 3, "disagree": 0}, "mean_difference": -18.3, "mean_absolute_difference_as_percent_of_the_mean_size": 5.9, "mean_absolute_difference_in_changes_between_members_as_percent_of_their_mean_size": 1.0}, "LDA against r²SCAN+rVV10": {"on_each_member's_sign": {"agree": 3, "disagree": 0}, "on_each_pair's_order": {"agree": 3, "disagree": 0}, "mean_difference": 2.33, "mean_absolute_difference_as_percent_of_the_mean_size": 0.7, "mean_absolute_difference_in_changes_between_members_as_percent_of_their_mean_size": 5.2}}}]}